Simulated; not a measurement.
{"formula": "K7BaY2B15O30", "space_group": "R32", "property": "point defect", "of": {"defect": "B vacancy", "site": ["B", "9d", 0.7484, 0, 0]}, "method": {"name": "r²SCAN supercell at one k-point, searched from several starting structures in PBEsol, corrected for its size, and set against HSE06's band edges", "program": "VASP 6.6.1, with our DFT code for the band edges and the permittivity, and pydefect 0.10.1 for the correction"}, "notes": ["Only the nearest neighbours are listed, so longer bonds may be left out.", "The remaining notes are on the crystal's structure and ground state.", "The gap in r²SCAN is typically 20 to 30% too narrow, by our tests."], "caution": "Some of these results are doubtful; see the notes after them.", "structure": {"cell": {"a": 13.005, "c": 15.849}, "sites": [["K", "3a", 0, 0, 0], ["K", "9d", 0.4888, 0, 0], ["K", "9e", 0.4656, 0, 0.5], ["Ba", "3b", 0, 0, 0.5], ["Y", "6c", 0, 0, 0.2685], ["B", "9d", 0.7484, 0, 0], ["B", "18f", 0.0795, 0.544, 0.2874], ["B", "18f", 0.1006, 0.8711, 0.1297], ["O", "18f", 0.005, 0.8167, 0.0756], ["O", "18f", 0.0082, 0.4746, 0.2203], ["O", "18f", 0.0364, 0.5974, 0.3406], ["O", "18f", 0.0367, 0.1455, 0.6314], ["O", "18f", 0.0639, 0.1671, 0.1955]], "relaxed_in": "r²SCAN", "starting_structure": "a measured one from the Crystallography Open Database"}, "values": {"stable_charges": null, "transition_levels": null, "formation_energy_with_fermi_level_at_valence_band_top_eV": null, "formation_energy_with_fermi_level_in_mid_gap_eV": null}, "ground_state": {"method": "r²SCAN", "program": "our DFT code", "energy_above_hull_meV_per_atom": 4, "magnetic_order": "none"}, "notes_on_the_results": {"notes": ["Charges from +1 to −3 were calculated, in a supercell of 110 atoms whose images lie 13.0 Å apart. There, at one mean-value k-point, away from Γ, VASP relaxed 35 defect structures with PBEsol, and then, with r²SCAN, the best at each charge that the defect held. A relaxation stops, often at its first step in the second functional, once it is predicted to gain under 4 meV more in the first or 8 meV in the second, and that gain is counted. One that runs out of steps may have up to 50 meV left. The size correction (after Kumagai and Oba) uses a static permittivity of 6.3 to 7.7 by axis. Of three sites it is on the one that is lowest at a charge of −3, by 1.09 and 1.24 eV in PBEsol. Its other charges were started only there, and on another site its levels may differ.", "The band edges are HSE06's, by our DFT code, 6.2 eV apart. Aligned by the mean electrostatic potential, HSE06's valence-band top lies 0.85 eV below r²SCAN's, and its conduction-band bottom 0.33 eV above r²SCAN's, whose gap is 5.00 eV with the supercell's settings. Unless it is said below, a deep level stays put while those edges move, so its depth changes by that edge's shift.", "The defect's levels aren't settled, since at a charge of +1, 0 and −2 a run didn't finish or didn't settle.", "The study goes on without counting those runs of the defect, so none of the numbers below is settled. As the Fermi level rises through the gap, the defect's charge goes from +1 to 0, then −1, then −2, then −3. (+1/0) lies 2.27 eV above the valence-band top and 3.91 eV below the conduction-band bottom. (0/−1) lies 2.84 eV above the valence-band top and 3.34 eV below the conduction-band bottom. (−1/−2) isn't settled: it comes out 2.95 eV above the valence-band top and 3.22 eV below the conduction-band bottom, but would move towards the trapped hole's level by as much as that one is too deep. The crossing (−1/−3) doesn't depend on that, and lies 3.47 eV above the valence-band top. (−2/−3) lies 3.98 eV above the valence-band top and 2.20 eV below the conduction-band bottom: its hole traps itself on a single O (one with 1 B, 2 K and 1 Y neighbours). That comes from the closed shell's own orbital, counted from the band edge, which avoids the self-interaction that spreads such a carrier. This level moves with that edge, so HSE06's shift is no part of its depth.", "At a charge of −3, one O atom nearby moves 1.1 Å away from the site, and then has 1 B at 1.37 Å, while 7 other O atoms move 0.7 to 1.1 Å. At a charge of −1, one O atom nearby moves 2.1 Å away from the site, and then has 1 B at 1.42 Å and 1 O at 1.48 Å, while one other O atom moves 2.1 Å away from the site. At a charge of 0, with one unpaired electron and 87% of the atoms' spin on two O, one O atom nearby moves 2.2 Å away from the site, and then has 1 B at 1.42 Å and 1 O at 1.48 Å, while one other O atom moves 2.2 Å away from the site. At a charge of +1, one O atom nearby moves 2.1 Å away from the site, and then has 1 B at 1.43 Å and 1 O at 1.48 Å, while one other O atom moves 2.1 Å away from the site, and 4 atoms have between them formed 2 O–O bonds of 1.48 Å. At a charge of −2 the defect has the trapped hole. 76% of its orbital is on one O, with 17% on another O nearby. The first O's bond to B, of 1.37 Å, hardly changes, its bond to Y, of 2.30 Å, lengthens by 1.40 Å, and its 2 bonds to K, of 2.60 Å, lengthen by between 0.06 and 0.15 Å. The O moves 1.03 Å relative to those neighbours.", "Formation energy, not settled: 3.61 eV with the Fermi level in mid-gap (1.73 eV at the valence-band top and −4.77 eV at the conduction-band bottom), under the conditions of growth that favour the defect most, with a chemical potential, counted from the element at 0 K, of −5.18 eV for B, in equilibrium with O₂ gas at 1000 K and 1 bar, solid K₂B₄O₇ from the Materials Project and solid KBO₂ from the Materials Project. Under the conditions that favour it least, it costs 4.99 eV more. Where the energy is below zero, the defect would form until it had moved the Fermi level. These energies put the crystal 4 meV per atom above its competing phases of other formulas, which is within the functional's error, so it is taken as level with them, which narrows the chemical potentials' range or fixes them.", "At a charge of 0 the defect can capture an electron from the conduction-band bottom, which frees 3.34 eV. Its luminescence isn't settled, since its levels aren't, so these numbers are only for information. The atoms then move, by 13.1 amu^½ Å in mass-weighted distance, and give 2.31 eV to phonons, so the emission peaks at 1.02 eV. Of that relaxation, 0.55 eV is the correction for the cell's size, mostly for the ions' polarisation beyond it. The motion and its forces are only those within the cell. By the forces that set off that motion, the phonons' mean energy is 71 meV, and so the Huang–Rhys factor is 32. That makes the band 0.96 eV wide at half its height in the cold, and 1.02 eV at 300 K. The two states' parabolas cross 0.11 eV up, which is the classical barrier to capture without light. Any error in HSE06's gap passes into these energies.", "At a charge of +1, 0, −1 and −2 at least one starting structure didn't settle, or rearranged the whole cell, and is left out. At a charge of −1 or above, the vacancy's holes can bond the anions around it in many ways. So further starting structures brought those anions together, or moved one towards the empty site. The most promising new structures, if any, were also relaxed in r²SCAN, and count where it finds them clearly lower. A still lower one isn't ruled out."], "on_the_method": {"known_error": "This sort of defect wasn't checked systematically, but donors' levels deeper than 0.1 eV were 0.4 eV from measured ones on average, and anion vacancies' 0.6 eV; formation energies were 0.5 eV off for Schottky and Frenkel pairs, nearly all in halides, and a like calculation of neutral oxygen vacancies was 0.8 eV off."}}, "run_times": {"this_property": ["Our DFT code, r²SCAN single point (55 atoms, 3×3×3 k-mesh): 13 s on 16 vCPUs (Intel Xeon).", "Our DFT code, HSE06 single point (55 atoms, 2×2×2 k-mesh): 1.7 min on 16 vCPUs (AMD EPYC).", "Our DFT code, r²SCAN single point with band energies (55 atoms, 32 k-points, bands at 4 k-points): 26 s on 16 vCPUs (Intel Xeon).", "Our DFT code, r²SCAN DFPT Γ-point phonons, permittivity and Born charges with their ground state (55 atoms, 3×3×3 k-mesh, further k-points of its own for the field's response): 8.7 min on 16 vCPUs (Intel Xeon).", "pydefect, finite-size charge corrections, 41 runs: 1 to 3 s each on 4 vCPUs, summing to 89 s.", "Its runs, timed or not, include those on the perfect crystal, and any on an element, but not those behind its hull of competing phases."]}}